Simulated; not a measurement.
{"formula": "LiNbIrAl", "space_group": "F-43m", "property": "relaxed structure and formation energy", "method": {"name": "r²SCAN", "program": "dft", "known_error": "On alloys and other crystals with few anions or none in our tests, it missed measured formation enthalpies by 0.05 eV per atom and volumes by 1.5% on average. Its competing phases and elements may have used any of our builds. Put on one zero, their energies agreed within 0.13 meV per atom in nine of ten, but about one magnetic run in fifty ended in another state."}, "notes": ["A learned potential took the relaxation's first steps, and DFT finished it. No distortion of lower symmetry was looked for, except any that an order of spins or orbitals brings, so the crystal may be unstable against one.", "The values with spin–orbit coupling rest on a further run, with no atom moved. All the others leave it out.", "The hull is built from a list of measured and predicted phases of these elements, in the same method. Most of those were relaxed by a learned potential and then loosely by DFT, which in a few left the potential's cell as it was.", "In our tests the cohesive energies of 22 transition metals missed by 0.4 eV per atom on average, and a compound carries its elements' errors in proportion.", "The formation energy is relative to bcc Li, bcc Nb, fcc Ir and fcc Al.", "Our list of phases has no other structure of this formula, so none was compared.", "In an intermetallic compound, boride, carbide or silicide of a transition metal, the gap in r²SCAN can be too wide as well as too narrow."], "caution": "Some of these results are doubtful; see the notes after them.", "structure": {"cell": {"a": 6.139}, "sites": [["Li", "4a", 0, 0, 0], ["Nb", "4c", 0.25, 0.25, 0.25], ["Ir", "4b", 0.5, 0.5, 0.5], ["Al", "4d", 0.75, 0.75, 0.75]], "relaxed_in": "r²SCAN", "before_relaxation": {"source": "a calculated one from the Open Quantum Materials Database", "space_group": "F-43m", "cell": {"a": 6.163}, "sites": [["Li", "4a", 0, 0, 0], ["Nb", "4c", 0.25, 0.25, 0.25], ["Ir", "4b", 0.5, 0.5, 0.5], ["Al", "4d", 0.75, 0.75, 0.75]]}}, "values": {"formation_energy_eV_per_atom": -0.749, "energy_above_hull_meV_per_atom": 0, "cohesive_energy_eV_per_atom": 5.43, "band_gap_eV": 0.28, "gap_is_direct": false, "least_direct_gap_eV": 1.09, "density_g_per_cm3": 9.16, "volume_Å3_per_atom": 14.46, "magnetic_order": "none", "formation_energy_with_spin_orbit_eV_per_atom": -0.748, "band_gap_with_spin_orbit_eV": 0.26, "least_direct_gap_with_spin_orbit_eV": 0.98, "dimensions_of_bonding": 3, "is_polar": false, "nearest_neighbours_Å": {"Li–Al": 2.66, "Li–Nb": 2.66, "Nb–Ir": 2.66}, "neighbours": {"Li": "4 Nb at 2.66 Å, 4 Al at 2.66 Å and 6 Ir at 3.07 Å", "Nb": "4 Ir at 2.66 Å, 4 Li at 2.66 Å and 6 Al at 3.07 Å", "Ir": "4 Nb at 2.66 Å, 4 Al at 2.66 Å and 6 Li at 3.07 Å", "Al": "4 Li at 2.66 Å, 4 Ir at 2.66 Å and 6 Nb at 3.07 Å"}, "lowest_mixture_of_other_formulas": [{"formula": "Li3Ir2Al3", "space_group": "R3m", "share_of_atoms": 0.667, "formation_energy_eV_per_atom": -0.661, "structure_is_from": "Alexandria"}, {"formula": "Nb3Ir", "space_group": "Pm-3n", "share_of_atoms": 0.333, "formation_energy_eV_per_atom": -0.487, "structure_is_from": "the Materials Project"}], "energy_above_that_mixture_meV_per_atom": -146}, "notes_on_the_results": {"notes": ["With a gap as narrow as this crystal's, r²SCAN can put the wrong valley lowest, as it does in Ge.", "The relaxed crystal is itself among the listed phases, one from OQMD.", "No moments survive from a start with parallel spins.", "The band gap is indirect, from W to X. The least direct gap lies at X."]}, "run_times": {"relaxation_and_ground_state": ["The learned potential PET-MAD, first guess at the structure, which DFT may not use (4 atoms): 17 s on 4 vCPUs (Intel Xeon).", "r²SCAN single point, 4 runs (4 atoms): from 3 s (9×9×9 k-mesh) to 5 s (6×6×6 k-mesh, spin-polarised) on 4 vCPUs, summing to 16 s.", "r²SCAN relaxation (4 atoms, 7×7×7 k-mesh, 5 steps): 5 s on 4 vCPUs (AMD EPYC).", "r²SCAN single point with band energies, 2 runs (4 atoms, 7×7×7 k-mesh): 3 s (bands at 74 k-points) and 4 s (bands at 6 k-points) on 4 vCPUs (AMD EPYC).", "r²SCAN+SOC single point with band energies (4 atoms, 6×6×6 k-mesh, bands at 9 k-points): 6 s on 4 vCPUs (AMD EPYC).", "Together these used 3.4 vCPU-minutes."]}}